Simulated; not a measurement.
{"formula": "Cs2Te3", "space_group": "Cmc2_1", "property": "second-order optical susceptibility", "method": {"name": "r²SCAN perturbation theory to third order, for the electrons at low frequency with the ions held, on the structure from r²SCAN+rVV10", "program": "The DFT code, with our own scripts for the figures over directions", "known_error": "In our tests on CdTe, ZnGeP₂, GaAs and ZnO, whose gaps in r²SCAN are under 1.5 eV, the largest entries were 1.2, 1.2, 1.35 and 3.2 times those measured with infrared light (ZnO's by Zu et al., arXiv:2304.14532), and a smaller entry was far rougher."}, "notes": ["The response has local fields but no excitons, and keeps r²SCAN's own gap, which is about 0.8 eV on its k-mesh, though a mesh can miss the band edges.", "d is half of χ⁽²⁾, in Voigt's notation with x, y and z along a, b and c. Symmetry, and Kleinman's at low frequency, gives the entries that aren't listed, and all change sign in the inverted crystal.", "A powder's d is Kurtz and Perry's root mean square over orientations, which ignores phase matching. The largest d is a size, without its sign.", "A direction in square brackets is a lattice vector's.", "The values leave out spin–orbit coupling.", "The remaining notes are on the crystal's structure and ground state.", "Without spin–orbit coupling, a narrow gap in r²SCAN+rVV10 of a compound of Sb, Te, Hg or Tl can be too wide as well as too narrow."], "structure": {"cell": {"a": 8.581, "b": 12.132, "c": 8.567}, "sites": [["Cs", "4a", 0, 0.0802, 0], ["Cs", "4a", 0, 0.4095, 0.2168], ["Te", "4a", 0, 0.2808, 0.6539], ["Te", "8b", 0.2495, 0.3326, 0.8516]], "relaxed_in": "r²SCAN+rVV10", "starting_structure": "a calculated one from the Materials Project"}, "values": {"powder_d_pm_per_V": 539, "largest_d_with_pump_and_harmonic_polarised_alike_pm_per_V": 906, "light_polarised_for_that_d": "along [101]", "d_pm_per_V": {"d31": -662, "d33": -569, "d32": -4.63}, "refractive_indices_for_light_polarised": {"along a": 3.222, "along b": 2.007, "along c": 2.84}, "miller_ratio_pm_per_V": 1.968}, "ground_state": {"method": "r²SCAN+rVV10", "program": "dft", "energy_above_hull_meV_per_atom": 0, "magnetic_order": "none"}, "notes_on_the_results": {"notes": ["Miller's ratio is the powder's d over the cube of the mean linear susceptibility. The run bounds its own numerical error at 0.01 pm/V in an entry of d."]}, "run_times": {"this_property": ["r²SCAN DFPT Raman tensors and χ⁽²⁾ with their ground state (10 atoms, 3×3×3 k-mesh, 294-point k-mesh for the density and further k-points of its own for the field's response): 20 min on 16 vCPUs (AMD EPYC)."]}}